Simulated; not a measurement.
{"formula": "La5PdAg2", "space_group": "Pbam", "property": "electric field gradients and quadrupole couplings", "method": {"name": "r²SCAN", "program": "our DFT code", "known_error": "In our tests on 74 crystals, 83 quadrupole couplings of various elements lay typically 10% from the measured ones, and within 25% four times in five, though small ones can be far off."}, "notes": ["The gradients are for atoms at rest. Vzz is the tensor's principal value of largest size. A coupling is the size of eQVzz/h, for the isotope's tabulated quadrupole moment Q (Stone, IAEA, INDC(NDS)-0833, 2021). A site's number counts its element's sites in the structure's order.", "The gradient at Pd is what is left of large parts that cancel. In our repeats of gradients over 0.3 × 10²¹ V/m² that passed our other checks, our DFT code's and VASP's sizes differed by over a quarter at 3 of 36 sites of Pd and 12 of 55 of Pt."], "caution": "Some of these results are doubtful; see the notes after them.", "values": {"sites": {"La1": {"Vzz_1e21_V_per_m2": -7.23, "asymmetry": 0.94, "Vzz_axis": "along c", "isotope": "139La", "quadrupole_coupling_size_MHz": 36.0, "highest_NQR_line_MHz": 6.98}, "La2": {"Vzz_1e21_V_per_m2": 7.02, "asymmetry": 0.99, "isotope": "139La", "quadrupole_coupling_size_MHz": 35.0, "highest_NQR_line_MHz": 6.71}, "La3": {"Vzz_1e21_V_per_m2": 4.85, "asymmetry": 0.78, "Vzz_axis": "at 16° to its shortest bond (to Ag)", "isotope": "139La", "quadrupole_coupling_size_MHz": 24.2, "highest_NQR_line_MHz": 4.85}, "Pd": {"Vzz_1e21_V_per_m2": 19.4, "asymmetry": 0.23, "isotope": "105Pd", "quadrupole_coupling_size_MHz": 309, "highest_NQR_line_MHz": 91.8}, "Ag": {"Vzz_1e21_V_per_m2": 6.04, "asymmetry": 0.01}}}, "structure": {"cell": {"a": 7.173, "b": 12.477, "c": 5.321}, "sites": [["La", "2a", 0, 0, 0], ["La", "4g", 0.1627, 0.2962, 0], ["La", "4h", 0.1647, 0.6001, 0.5], ["Pd", "2c", 0, 0.5, 0], ["Ag", "4h", 0.0967, 0.8565, 0.5]], "relaxed_in": "r²SCAN", "starting_structure": "a calculated one from the Alexandria database"}, "ground_state": {"method": "r²SCAN", "program": "our DFT code", "energy_above_hull_meV_per_atom": 49, "magnetic_order": "none"}, "notes_on_the_results": {"notes": ["At Pd and Ag, a coarser mesh of k-points may change the gradient by up to a quarter, or by 0.04 × 10²¹ V/m² where it is small.", "Where the asymmetry is near 1, Vzz's sign and axis say little."]}, "run_times": {"this_property": ["Our DFT code, r²SCAN single point with electric field gradients, 2 runs (16 atoms): 34 s (180 k-points) and 42 s (392 k-points) on 16 vCPUs (Intel Xeon)."]}}